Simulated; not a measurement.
{"formula": "Na2PbOsO6", "space_group": "C2/m", "property": "relaxed structure and formation energy", "method": {"name": "r²SCAN", "program": "dft", "known_error": "On oxides and halides in our tests, it missed measured formation enthalpies by 0.07 eV per atom and volumes by 1% on average. Its competing phases and elements may have used any of our builds. Put on one zero, their energies agreed within 0.13 meV per atom in nine of ten, but about one magnetic run in fifty ended in another state."}, "notes": ["A learned potential took the relaxation's first steps, and DFT finished it. No distortion of lower symmetry was looked for, except any that an order of spins or orbitals brings, so the crystal may be unstable against one.", "The hull is built from a list of measured and predicted phases of these elements, in the same method. Most of those were relaxed by a learned potential and then loosely by DFT, which in a few left the potential's cell as it was.", "In our tests the cohesive energies of 22 transition metals missed by 0.4 eV per atom on average, and a compound carries its elements' errors in proportion.", "Without spin–orbit coupling, which lowers free atoms of Tl, Pb, Bi and Po, the cohesive energy is too high.", "A label such as O1 counts that element's sites, in the structure's order.", "The formation energy is relative to bcc Na, fcc Pb, hcp Os and O₂ molecules.", "Our list of phases has no other structure of this formula, so none was compared."], "caution": "Some of these results are doubtful; see the notes after them.", "structure": {"cell": {"a": 9.723, "b": 5.822, "c": 5.753, "beta": 123.3}, "sites": [["Na", "4i", 0.246, 0, 0.7143], ["Pb", "2a", 0, 0, 0], ["Os", "2d", 0, 0.5, 0.5], ["O", "4i", 0.2977, 0, 0.1597], ["O", "8j", 0.0764, 0.2759, 0.37]], "relaxed_in": "r²SCAN", "before_relaxation": {"source": "a calculated one from the Alexandria database", "space_group": "C2/m", "cell": {"a": 9.899, "b": 5.935, "c": 5.82, "beta": 123.66}, "sites": [["Na", "4i", 0.2468, 0, 0.7143], ["Pb", "2a", 0, 0, 0], ["Os", "2d", 0, 0.5, 0.5], ["O", "4i", 0.2963, 0, 0.1591], ["O", "8j", 0.0748, 0.2766, 0.3676]]}}, "values": {"formation_energy_eV_per_atom": -1.32, "energy_above_hull_meV_per_atom": 71, "cohesive_energy_eV_per_atom": 4.33, "band_gap_eV": 0.07, "gap_is_direct": false, "least_direct_gap_eV": 0.27, "density_g_per_cm3": 6.58, "volume_Å3_per_atom": 13.61, "magnetic_order": "none", "formation_energy_with_spin_orbit_eV_per_atom": -1.288, "band_gap_with_spin_orbit_eV": 0.0, "states_at_fermi_level_with_spin_orbit_per_eV_per_atom": 0.006, "dimensions_of_bonding": 3, "is_polar": false, "nearest_neighbours_Å": {"Os–O": 1.85, "Na–O": 2.32, "Pb–O": 2.43}, "neighbours": {"Na": "5 O (1 at 2.32, 2 at 2.37 and 2 at 2.42 Å) [2 more O at 3.09 Å]", "Pb": "6 O (4 at 2.43 and 2 at 2.51 Å) [PbO₆ octahedron, angles 83 to 97°]", "Os": "6 O (4 at 1.85 and 2 at 1.86 Å) [OsO₆ octahedron]", "O1": "1 Os at 1.86 Å, 1 Na at 2.32 Å and 1 Pb at 2.51 Å", "O2": "1 Os at 1.85 Å, 2 Na at 2.37 and 2.42 Å and 1 Pb at 2.43 Å"}, "shortest_distances_of_other_pairs_Å": {"Na–Os": 3.31, "Na–Pb": 3.44, "Na–Na": 3.84}, "lowest_mixture_of_other_formulas": [{"formula": "Na2OsO5", "space_group": "Cc", "share_of_atoms": 0.48, "formation_energy_eV_per_atom": -1.409, "structure_is_from": "Alexandria"}, {"formula": "NaPb2OsO6", "space_group": "P2_1/c", "share_of_atoms": 0.4, "formation_energy_eV_per_atom": -1.339, "structure_is_from": "Alexandria"}, {"formula": "Na2PbO3", "space_group": "C2/c", "share_of_atoms": 0.12, "formation_energy_eV_per_atom": -1.494, "structure_is_from": "the Materials Project"}], "energy_above_that_mixture_meV_per_atom": 71}, "notes_on_the_results": {"notes": ["The values with spin–orbit coupling rest on a further run, with no atom moved. All the others leave it out. In our tests on four compounds of Pb, formation energies lay 0.12 eV per atom below measured enthalpies on average without the coupling, and 0.03 below with it. The states at the Fermi level that it has with the coupling are averaged over about 0.1 eV, and the mesh of k-points doesn't resolve so few.", "With a gap as narrow as this crystal's, r²SCAN can put the wrong valley lowest, as it does in Ge.", "Through its 5 O, Na shares edges with 2 Na, 1 Pb and 1 Os, and corners with 3 Pb and 3 Os. Through its 6 O, Pb shares edges with 2 Na, and corners with 6 Na and 6 Os. Through its 6 O, Os shares edges with 2 Na, and corners with 6 Na and 6 Pb.", "No lower state came from starting with parallel spins.", "The band gap is indirect, from the zone-boundary point k = (0.5, 0.5, 0) to the zone-boundary point k = (0, 0, 0.5). The least direct gap lies at the zone-boundary point k = (0, 0, 0.5). Here k is in the reciprocal axes of the conventional cell.", "With spin–orbit coupling it has no gap, as the valence and conduction bands overlap by at least 0.04 eV.", "In r²SCAN, a gap as narrow as this crystal's is often half the real one, or less."]}, "run_times": {"relaxation_and_ground_state": ["The learned potential PET-MAD, first guess at the structure, which DFT may not use (10 atoms): 8 s on 4 vCPUs (AMD EPYC).", "r²SCAN single point, 6 runs (10 atoms): from 8 s (5×5×5 k-mesh, light settings) to 37 s (5×5×5 k-mesh, spin-polarised, light settings) on 4 vCPUs (Intel Xeon), summing to 1.8 min.", "r²SCAN single point (10 atoms, 700 k-points): 14 s on 16 vCPUs (Intel Xeon).", "r²SCAN relaxation (10 atoms, 300 k-points, 6 steps): 12 s on 16 vCPUs (Intel Xeon).", "r²SCAN single point with band energies (10 atoms, 189 k-points, bands at 260 k-points): 9 s on 16 vCPUs (Intel Xeon).", "r²SCAN single point with band energies (10 atoms, 189 k-points, bands at 36 k-points): 14 s on 4 vCPUs (Intel Xeon).", "r²SCAN+SOC single point with band energies (10 atoms, 96 k-points, bands at 8 k-points): 10 s on 16 vCPUs (Intel Xeon).", "r²SCAN+SOC single point with density of states (10 atoms, 5×5×5 k-mesh, 10×10×10 k-mesh for the density of states): 77 s on 16 vCPUs (Intel Xeon).", "Together these used 41 vCPU-minutes."]}}